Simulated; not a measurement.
{"reaction": "BH3(NCMe) → BH3 + MeCN", "what": "Loss of NCMe from (acetonitrile)trihydridoboron as a neutral molecule, in the gas", "ligands": {"NCMe": "acetonitrile"}, "about": "Each species is calculated as one uncharged molecule in vacuum, in its lowest form found, whatever its form in a real solid, liquid or vapour. Molecules are chosen to fill series, and some have never been made.", "series": ["Loss of NCMe from MH3(NCMe) as a neutral molecule, in the gas", "Loss of L from BH3L as a neutral molecule, in the gas", "Loss of NCMe from B(NCMe)Z3 as a neutral molecule, in the gas"], "method": {"program": "The DFT code, in Gaussian basis sets, with all electrons and scalar relativity (X2C).", "structures": "Shapes, conformers and spins were searched with the learned potential OrbMol-v2. The lowest few of each spin were then relaxed in PBE0-D3(BJ), which also gave the harmonic vibrations. That used x2c-TZVPPall on C and H, and the energies' basis on other atoms.", "energies": "Single points on those structures, each with a search for lower electronic states, in x2c-TZVPPall (quadruple zeta from K on) with added diffuse functions, and with no counterpoise correction. Open shells are unrestricted, and so is a singlet where that lowers it. Each species has the spin that is lowest in ωB97M-V, which is the main method. ωB97M(2) is a double hybrid.", "CCSD(T)": "On restricted Hartree–Fock orbitals, in x2c-TZVPPall, plus MP2's change on going to x2c-QZVPPall with added diffuse functions. Hf to Hg instead have cc-pwCVTZ-PP and cc-pwCVQZ-PP, with core potentials. The valence is correlated, with any shells just under it, and the rest is frozen. It isn't extrapolated to a complete basis.", "thermal_terms": "An ideal gas at 1 bar, of rigid rotors with PBE0-D3(BJ)'s unscaled harmonic vibrations. The entropy of modes under about 100 cm⁻¹ is damped by Grimme's formula. Only one conformer counts, so entropies and free energies of floppy molecules are rough. All the methods share these terms, and the spin–orbit shift.", "charges_and_bond_orders": "Intrinsic charges and spin populations come from the DFT code's own form of intrinsic atomic orbitals, and bond orders are Wiberg–Mayer indices in similar orbitals.", "spin_orbit_coupling": "Only degenerate radicals' first-order lowering is counted, from their PBE0 orbitals, or for a free atom from the DFT code's built-in PBE atom."}, "check_against_measurements": "On 25 measured binding enthalpies of neutral ligands (mostly CO on transition metals, and amines and ethers on group 13), ωB97M-V is off by a mean of 13 kJ/mol (12%), and misses the marks that were set beforehand. Its changes between like molecules are 52% off, and 23 of the 27 clear ones have the right sign. The other methods' mean errors are PBE0-D3(BJ) 14% (a miss), r²SCAN-D4 17% (a miss), ωB97M(2) 27% (a miss), CCSD(T) 9.9% on 18. CCSD(T)'s leaves out 2 cases with a free Cu atom or opposed spins, withheld by a rule made after this check showed that such values can be far off.", "check_of_the_search": "Of 139 random reactions that were searched again, with 2.5 times the effort and other random starts, 0 of 263 species and 2 of 32 saddles came out over 4 kJ/mol lower. The largest fall in a barrier was 41 kJ/mol (13%). The reaction enthalpies moved by a mean of 0.1 kJ/mol (0.04%). That leaves out 1 whose repeat hadn't ended.", "products_less_reactants": {"enthalpy_at_298_K_kJ_per_mol": {"ωB97M-V": 83.8, "PBE0-D3(BJ)": 108.4, "r²SCAN-D4": 108.4, "ωB97M(2)": 82.5, "CCSD(T)": 76.9}, "agreement": "The 5 values agree on its sign. They span 32 kJ/mol, or 38% of ωB97M-V's.", "its_parts_kJ_per_mol": {"ωB97M-V electronic energy": 94.2, "spin–orbit shift": 0.0, "PBE0-D3(BJ) zero-point energy": -14.4, "heating to 298 K": 3.9}, "PBE0-D3(BJ)_entropy_at_298_K_J_per_mol_K": 134, "ωB97M-V_Gibbs_energy_at_1_bar_kJ_per_mol": {"298 K": 44, "500 K": 16, "700 K": -12}, "D3(BJ)_dispersion's_part_of_PBE0's_value_kJ_per_mol": 4.1}, "the_broken_bond_in_PBE0-D3(BJ)": {"ligand": "NCMe", "distances_Å": {"B–N": 1.535}, "bond_order": 0.85, "relaxed_force_constant_N_per_m": 234, "ligand's_intrinsic_charge_e": 0.38, "ligand's_Bader_charge_e": -0.08, "electronic_energy_to_part_the_unrelaxed_fragments_kJ_per_mol": 179, "their_relaxation_afterwards_kJ_per_mol": {"the rest": -60, "the ligand": 0}}, "ceilings_on_the_rate": {"method": "A rough ceiling, as no path was searched: the equilibrium constant, times the rate at which the two products would rejoin if every collision of hard spheres 5 Å across did so, and at most kT/h. A barrier to rejoining, a change of spin or the need to line up makes the real rate lower, perhaps by powers of ten. It's the forward rate alone, in the high-pressure limit, so a small molecule at a reactor's pressure can be far slower, and a surface far faster. The rates aren't checked against measurements, and an error of 10 kJ/mol changes one 8-fold at 300 °C. The methods share their entropies, whose error can be tenfold too, and isn't in the spread.", "200 °C": {"log10_of_the_rate_per_s": {"ωB97M-V": 7.9, "PBE0-D3(BJ)": 5.2, "r²SCAN-D4": 5.2, "ωB97M(2)": 8.1, "CCSD(T)": 8.7}, "spread_across_methods_in_powers_of_ten": 3.5, "in_ωB97M-V": {"set_by": "the products' parting", "ΔH_kJ_per_mol": 83, "log10_of_the_prefactor_of_exp(−ΔH/RT)_per_s": 17.1}}, "300 °C": {"log10_of_the_rate_per_s": {"ωB97M-V": 9.5, "PBE0-D3(BJ)": 7.3, "r²SCAN-D4": 7.3, "ωB97M(2)": 9.6, "CCSD(T)": 10.2}, "spread_across_methods_in_powers_of_ten": 2.9, "in_ωB97M-V": {"set_by": "the products' parting", "ΔH_kJ_per_mol": 82, "log10_of_the_prefactor_of_exp(−ΔH/RT)_per_s": 17.0}}, "400 °C": {"log10_of_the_rate_per_s": {"ωB97M-V": 10.6, "PBE0-D3(BJ)": 8.7, "r²SCAN-D4": 8.7, "ωB97M(2)": 10.7, "CCSD(T)": 11.2}, "spread_across_methods_in_powers_of_ten": 2.4, "in_ωB97M-V": {"set_by": "the products' parting", "ΔH_kJ_per_mol": 81, "log10_of_the_prefactor_of_exp(−ΔH/RT)_per_s": 17.0}}}, "species": [{"species": "BH3(NCMe)", "name": "(acetonitrile)trihydridoboron", "formula": "C2H6BN", "spin": "singlet", "starts_relaxed": {"by the learned potential": 40, "by DFT, until clearly higher": 1}, "in_PBE0-D3(BJ)": {"bonds_to_the_centre": [{"ligand": "H", "count": 3, "distances_Å": {"B–H": 1.21}, "bond_order": 0.95, "relaxed_force_constant_N_per_m": 335, "ligand's_intrinsic_charge_e": 0.02}, {"ligand": "NCMe", "count": 1, "distances_Å": {"B–N": 1.535}, "bond_order": 0.85, "relaxed_force_constant_N_per_m": 234, "ligand's_intrinsic_charge_e": 0.38}], "angles_degrees": {"H–B–H": [113], "H–B–N": [106]}, "centre's_charge_e": {"intrinsic": -0.43, "Bader": 1.84}, "dipole_moment_D": 7.28, "highest_filled_level_eV": -7.66, "orbital_gap_eV": 6.96, "zero_point_energy_kJ_per_mol": 202.3, "entropy_at_298_K_J_per_mol_K": 297, "strongest_harmonic_infrared_bands_[cm⁻¹,km/mol]": [[909, 17], [1147, 81], [1458, 25], [2464, 47], [2510, 295]], "atoms_Å": "B 0.000 0.000 0.000; H 0.987 -0.533 0.456; H -0.543 -0.664 -0.854; H -0.765 0.386 0.855; C 1.344 3.393 -1.911; C 0.874 2.205 -1.242; N 0.501 1.265 -0.712; H 1.098 3.343 -2.973; H 0.872 4.275 -1.477; H 2.426 3.477 -1.801"}}, {"species": "BH3", "name": "borane", "formula": "H3B", "spin": "singlet", "starts_relaxed": {"by the learned potential": 16, "by DFT, until clearly higher": 3}, "in_PBE0-D3(BJ)": {"bonds_to_the_centre": [{"ligand": "H", "count": 3, "distances_Å": {"B–H": 1.193}, "bond_order": 1.0, "relaxed_force_constant_N_per_m": 381, "ligand's_intrinsic_charge_e": 0.03}], "angles_degrees": {"H–B–H": [120]}, "centre's_charge_e": {"intrinsic": -0.08, "Bader": 1.89}, "dipole_moment_D": 0.0, "highest_filled_level_eV": -9.92, "orbital_gap_eV": 7.94, "zero_point_energy_kJ_per_mol": 68.6, "entropy_at_298_K_J_per_mol_K": 188, "strongest_harmonic_infrared_bands_[cm⁻¹,km/mol]": [[1148, 78], [1192, 23], [2695, 246]], "atoms_Å": "B 0.000 0.000 0.000; H 0.316 -0.720 -0.897; H -0.012 1.182 -0.160; H -0.305 -0.462 1.056"}}, {"species": "MeCN", "name": "acetonitrile", "formula": "C2H3N", "smiles": "CC#N", "spin": "singlet"}], "run_times": ["search over shapes, conformers and spins, with the learned potential OrbMol-v2, 3 runs (4 to 10 atoms): 12 to 39 s each on 4 vCPUs (AMD EPYC, Intel Xeon).", "PBE0-D3(BJ) relaxations and vibrations, in the DFT code, 3 runs (4 to 10 atoms): 7 to 45 s each on 4 vCPUs (AMD EPYC).", "single points in four functionals, with PBE0's charges and bond orders, in the DFT code, 3 runs (4 to 10 atoms): 12 to 55 s each on 4 vCPUs (AMD EPYC, Intel Xeon).", "CCSD(T) in a triple-zeta basis, and MP2 in a quadruple-zeta one, in the DFT code (10 atoms): 21 s on 8 vCPUs (AMD EPYC).", "CCSD(T) in a triple-zeta basis, and MP2 in a quadruple-zeta one, in the DFT code, 2 runs (4 to 6 atoms): 3 to 6 s each on 4 vCPUs (AMD EPYC).", "PBE0-D3(BJ) single points of the two unrelaxed fragments, in the DFT code (4 atoms): 7 s on 4 vCPUs (AMD EPYC)."]}